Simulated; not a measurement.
{"formula": "Cr4As3P", "space_group": "Pmm2", "property": "plasma frequency and Fermi velocity", "method": {"name": "r²SCAN", "program": "The DFT code and BoltzTraP2 26.3.1", "known_error": "In our tests on 28 metals, its plasma frequencies missed the measured ones by 13% in the median and were mostly too high, most of all in the magnets Fe and FeSn, at 1.7 and 2.6 times the measured."}, "notes": ["BoltzTraP2 interpolated the bands from 372 irreducible k-points. The sums over the Fermi surface are at 300 K, without spin–orbit coupling. The plasma frequency is Drude's, unscreened. All electrons are taken to have one mean free path λ, which isn't calculated. Correlations that make electrons heavier are left out.", "These are the figures of the magnetic order that is given, and can change much with that order.", "The remaining notes are on the crystal's structure and ground state.", "r²SCAN puts the magnetic metals Cr, Fe and Co too low in energy beside many of their compounds, so one that has been made can seem unstable, most of all where that element is among its competing phases.", "r²SCAN can give a metal moments that are too large, or that the real one lacks, and can choose the wrong order.", "r²SCAN's large moments on Cr made several metals' volumes over 5% too large in our tests."], "caution": "The crystal's structure or ground state is in some doubt; see the notes after the results.", "structure": {"cell": {"a": 3.683, "b": 5.629, "c": 6.252}, "sites": [["Cr", "2g", 0, 0.255, 0], ["Cr", "2h", 0.5, 0.2566, 0.4765], ["As", "1a", 0, 0, 0.3306], ["As", "1b", 0, 0.5, 0.6566], ["As", "1c", 0.5, 0, 0.8207], ["P", "1d", 0.5, 0.5, 0.1475]], "relaxed_in": "r²SCAN", "starting_structure": "a calculated one from the Open Quantum Materials Database"}, "values": {"plasma_frequency_eV": 2.19, "rms_fermi_velocity_1e5_m_per_s": 2.98, "resistivity_times_mean_free_path_1e-16_ohm_m2": 37.8, "lowest_plasma_frequency_eV": 1.9, "highest_plasma_frequency_eV": 2.63, "resistivity_times_mean_free_path_along_best_axis_1e-16_ohm_m2": 26.7, "resistivity_times_mean_free_path_along_worst_axis_1e-16_ohm_m2": 48.2}, "ground_state": {"method": "r²SCAN", "program": "dft", "energy_above_hull_meV_per_atom": 10, "magnetic_order": "antiferromagnetic"}, "notes_on_the_results": {"notes": ["The plasma frequency is 2.63 eV along b, 1.97 along c and 1.90 along a, with a root mean square of 2.19. On their own k-mesh, these sums have 0.34 states per eV and atom at the Fermi level.", "The resistivity times λ is 26.7 × 10⁻¹⁶ Ω m² along b, 47.4 along c and 48.2 along a, with a harmonic mean of 37.8.", "The remaining notes are on the crystal's structure and ground state.", "The crystal's relaxation moved far from the starting structure."]}, "run_times": {"this_property": ["r²SCAN single point with band energies, 5 runs (16 atoms, 360 k-points, spin-polarised): from 29 s (bands at 64 k-points) to 3.3 min (bands at 320 k-points) on 16 vCPUs, summing to 9.4 min.", "BoltzTraP2, band interpolation and Boltzmann transport, 3 runs (16 atoms): from 4 s (14 bands, 64 irreducible k-points) to 5 s (16 bands, 372 irreducible k-points) on 4 vCPUs (AMD EPYC), summing to 14 s.", "Together these used 2.5 vCPU-hours."]}}